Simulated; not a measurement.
{"material": "Ta₂C on 6H-SiC(0001)", "family": "contacts to silicon carbide", "design": {"semiconductor": "6H-SiC", "face": "(0001)", "contact": "Ta2C"}, "name": "Ta₂C on 6H-SiC(0001)", "semiconductor": "6H-SiC", "semiconductor_face": "(0001)", "contact": "Ta2C", "contact_structure": "relaxed from COD 8101059", "contact_space_group": "P-3m1", "spin": "none, so any magnetic order is left out", "terminating_element": null, "segregated_element": null, "method": "Periodic cells of alternating semiconductor and contact, each with two interfaces and its own orientation of the contact, which takes the strain. The learned potential PET-MAD chose each cell's endings and arrangement. Our DFT code then relaxed all but the semiconductor's middle in r²SCAN (PAW, 480 eV). A barrier joins r²SCAN's Fermi level to the bulk's HSE06 band edges through the electrostatic potential in that middle, with spin–orbit coupling in the valence edge. It is the named face's, and the interface energy is the mean of that face's and the opposite one's. The interface energy is against the bulk semiconductor and the strained contact, whose strain energy is the learned potential's, at the chemical potentials given, which are in the middle of any range that is left free, and against the pure element for any added atoms. That with no reservoir has each cell at the potentials that favour it least, of those that the two crystals allow. A relaxation has settled once its forces are under 0.12 eV/Å and the next step promises under 0.03 eV, or once they are under 0.35 eV/Å and two steps have gained under 0.03 eV.", "check_against_measurements": {"summary": "This method failed its comparison with measurements on such contacts. Against 8 published barriers of cleanly laid or reacted contacts on bare 6H-SiC, it was 0.39 eV off (root mean square), and 0.18 eV too high on average. Seven more, on oxygen-covered 3C-SiC, were 0.71 eV too low. Over all 15, the difference between two contacts was 0.51 eV off, which is worse than the 0.41 eV of predicting none, and had the right sign in only 12 of 23 pairs that differ by 0.2 eV or more. Most compounds, and interface energies, are unchecked. The calculated gaps are 0.11 to 0.14 eV under the measured ones in Hara's thesis (Kyoto University). So these values are this method's, and aren't known to be a real contact's.", "properties": {}}, "notes": ["with one cell, the barrier is that of the arrangement found, and another search could give a different one", "on this polar face the barrier is rough, as the potential's slope in the semiconductor's middle is followed in a straight line to the face", "every interface is clean and at 0 K; the search lets the outer 3 to 4 Å of each crystal mix, which for a reactive metal can take up most or all of the contact, as that may be only 11 Å thick", "the search is short and can miss the lowest arrangement, and the barriers have no image lowering or band bending", "the k-mesh is shifted to leave out the zone's centre, so states at a band's very edge aren't sampled; a negative barrier means that the Fermi level lies in the band, and its size is rough", "VASP supplied the band edges' small steps from the k-mesh to the true extrema, and the spin–orbit shift", "the search could add or remove outer atoms, so the element that meets the contact needn't be the one that usually ends this face"], "electron_barrier_eV": 0.05, "hole_barrier_eV": 2.86, "hse06_band_gap_eV": 2.91, "interface_energy_J_per_m2": 1.37, "interface_energy_with_no_reservoir_J_per_m2": 1.71, "values_are": "means over the cells", "cells_without_a_result": 0, "barrier_standard_error_eV": 0.27, "barrier_standard_error_is": "from the 0.27 eV by which such a contact's cells usually scatter", "chemical_potentials_against_the_elements_eV": {"Si": -0.36, "C": -0.36, "Ta": -0.92}, "cells": [{"contact_face": "(0001)", "contact_strains_percent": [-1.1, -1.1], "area_angstrom2": 24.6, "formula": "C36Si30Ta18", "electron_barrier_eV": 0.05, "hole_barrier_eV": 2.86, "interface_energy_J_per_m2": 1.37, "rough_electron_barrier_at_the_opposite_face_eV": 0.08, "k_mesh": [6, 6, 1], "largest_force_eV_per_angstrom": 0.025, "relaxation_settled": true, "thickest_mixed_layer_angstrom": 0.0, "contact_atoms": 27, "contact_atoms_over_3.6_angstrom_from_the_semiconductors": 18, "structure_from_the_learned_potential": {"lattice_angstrom": [[0.0, 5.329, 0.0], [-4.615, -2.664, 0.0], [-1.538, -0.891, 39.127]], "species": ["Ta", "Ta", "Ta", "C", "C", "C", "Ta", "Ta", "Ta", "Si", "Si", "Si", "C", "C", "C", "Si", "Si", "Si", "C", "C", "C", "Si", "Si", "Si", "C", "C", "C", "Si", "Si", "Si", "C", "C", "C", "Si", "Si", "Si", "C", "C", "C", "Si", "Si", "Si", "C", "C", "C", "Si", "Si", "Si", "C", "C", "C", "Si", "Si", "Si", "C", "C", "C", "Si", "Si", "Si", "C", "C", "C", "Si", "Si", "Si", "Ta", "Ta", "Ta", "C", "C", "C", "Ta", "Ta", "Ta", "Ta", "Ta", "Ta", "C", "C", "C", "Ta", "Ta", "Ta"], "cartesian_positions_angstrom": [[-4.615, 0.889, -16.733], [-3.077, 3.554, -16.733], [-1.538, 0.889, -16.733], [-4.613, 2.664, -15.472], [-1.536, 2.664, -15.472], [-3.074, 0.0, -15.472], [-3.075, 1.777, -14.198], [-4.613, -0.887, -14.198], [-1.536, -0.887, -14.198], [-3.076, -1.775, -12.255], [-4.615, 0.889, -12.255], [-1.538, 0.889, -12.255], [-3.077, 3.551, -10.388], [-1.538, 0.886, -10.388], [-4.615, 0.887, -10.388], [-4.616, -0.89, -9.752], [-3.077, 1.774, -9.752], [-1.539, 4.439, -9.752], [-4.616, -0.89, -7.877], [-3.077, 1.775, -7.878], [-1.539, 4.44, -7.878], [-0.001, -0.001, -7.231], [-3.078, -0.001, -7.231], [-1.539, 2.664, -7.231], [-3.079, -0.001, -5.347], [-0.0, -0.001, -5.346], [-1.54, 2.665, -5.347], [-0.002, 1.776, -4.716], [-1.539, 4.441, -4.716], [-3.077, 1.776, -4.716], [0.0, 1.776, -2.831], [-1.538, 4.441, -2.831], [-3.077, 1.776, -2.831], [-1.538, 0.888, -2.204], [-3.077, -1.776, -2.204], [0.0, 3.553, -2.204], [-1.538, 0.888, -0.317], [-3.077, -1.776, -0.317], [0.0, 3.553, -0.317], [-3.077, 0.0, 0.314], [0.0, 0.0, 0.314], [-1.538, 2.664, 0.314], [-3.077, 0.0, 2.206], [0.0, 0.0, 2.206], [-1.538, 2.664, 2.206], [-1.538, 0.888, 2.831], [-3.077, -1.776, 2.831], [0.0, 3.553, 2.831], [-1.538, 0.889, 4.73], [-3.077, -1.775, 4.73], [0.0, 3.554, 4.73], [-0.0, 1.778, 5.341], [-1.539, 4.441, 5.341], [-3.076, 1.777, 5.341], [-4.615, -0.887, 7.25], [-1.537, 4.442, 7.25], [-3.076, 1.777, 7.25], [-1.538, 2.666, 7.856], [-4.614, 2.666, 7.856], [-3.076, 0.001, 7.856], [-1.54, 2.664, 9.772], [-4.617, 2.664, 9.772], [-3.079, 0.0, 9.772], [-4.616, -0.888, 10.367], [-3.078, 1.776, 10.367], [-1.54, 4.441, 10.367], [-1.542, 2.666, 12.447], [-4.619, 2.666, 12.447], [-3.081, 0.001, 12.447], [-4.618, -0.888, 13.758], [-3.08, 1.777, 13.758], [-1.542, 4.441, 13.758], [-1.542, 0.888, 14.992], [-4.618, 0.888, 14.992], [-3.08, 3.553, 14.992], [-4.618, 2.662, 17.416], [-1.541, 2.662, 17.416], [-3.079, -0.003, 17.416], [-4.616, -0.891, 18.688], [-1.54, 4.438, 18.688], [-3.078, 1.774, 18.688], [-3.078, 3.55, 19.957], [-4.616, 0.885, 19.957], [-1.54, 0.885, 19.957]]}, "structure_relaxed_in_r2scan": {"lattice_angstrom": [[0.0, 5.329, 0.0], [-4.615, -2.664, 0.0], [-1.531, -0.895, 39.105]], "species": ["Ta", "Ta", "Ta", "C", "C", "C", "Ta", "Ta", "Ta", "Si", "Si", "Si", "C", "C", "C", "Si", "Si", "Si", "C", "C", "C", "Si", "Si", "Si", "C", "C", "C", "Si", "Si", "Si", "C", "C", "C", "Si", "Si", "Si", "C", "C", "C", "Si", "Si", "Si", "C", "C", "C", "Si", "Si", "Si", "C", "C", "C", "Si", "Si", "Si", "C", "C", "C", "Si", "Si", "Si", "C", "C", "C", "Si", "Si", "Si", "Ta", "Ta", "Ta", "C", "C", "C", "Ta", "Ta", "Ta", "Ta", "Ta", "Ta", "C", "C", "C", "Ta", "Ta", "Ta"], "cartesian_positions_angstrom": [[-4.613, 0.888, -16.68], [-3.075, 3.552, -16.68], [-1.536, 0.888, -16.68], [-4.614, 2.665, -15.436], [-1.537, 2.665, -15.436], [-3.076, 0.0, -15.436], [-3.076, 1.777, -14.156], [-4.615, -0.888, -14.156], [-1.538, -0.888, -14.156], [-3.073, -1.778, -12.259], [-4.611, 0.887, -12.259], [-1.535, 0.887, -12.259], [-3.074, 3.551, -10.377], [-1.536, 0.886, -10.377], [-4.613, 0.886, -10.377], [-4.613, -0.89, -9.762], [-3.075, 1.775, -9.762], [-1.536, 4.439, -9.762], [-4.614, -0.889, -7.873], [-3.076, 1.776, -7.873], [-1.537, 4.44, -7.873], [0.001, -0.0, -7.24], [-3.075, -0.001, -7.24], [-1.537, 2.664, -7.239], [-3.076, -0.0, -5.346], [0.001, -0.0, -5.346], [-1.538, 2.664, -5.345], [0.0, 1.776, -4.72], [-1.538, 4.44, -4.72], [-3.076, 1.776, -4.72], [0.0, 1.776, -2.831], [-1.538, 4.441, -2.831], [-3.077, 1.776, -2.831], [-1.538, 0.888, -2.204], [-3.077, -1.776, -2.204], [0.0, 3.553, -2.204], [-1.538, 0.888, -0.317], [-3.077, -1.776, -0.317], [0.0, 3.553, -0.317], [-3.077, 0.0, 0.314], [0.0, 0.0, 0.314], [-1.538, 2.664, 0.314], [-3.077, 0.0, 2.206], [0.0, 0.0, 2.206], [-1.538, 2.664, 2.206], [-1.538, 0.888, 2.831], [-3.077, -1.776, 2.831], [0.0, 3.553, 2.831], [-1.538, 0.888, 4.718], [-3.076, -1.777, 4.718], [0.0, 3.552, 4.718], [0.0, 1.776, 5.343], [-1.538, 4.44, 5.343], [-3.076, 1.776, 5.343], [-4.614, -0.889, 7.233], [-1.537, 4.44, 7.232], [-3.076, 1.776, 7.233], [-1.538, 2.664, 7.859], [-4.614, 2.664, 7.859], [-3.076, -0.001, 7.859], [-1.538, 2.664, 9.749], [-4.615, 2.664, 9.749], [-3.077, -0.001, 9.749], [-4.615, -0.889, 10.395], [-3.077, 1.775, 10.395], [-1.538, 4.44, 10.395], [-1.541, 2.665, 12.508], [-4.618, 2.665, 12.508], [-3.079, 0.0, 12.508], [-4.62, -0.887, 13.798], [-3.082, 1.778, 13.798], [-1.543, 4.442, 13.798], [-1.546, 0.891, 15.038], [-4.622, 0.891, 15.038], [-3.084, 3.555, 15.038], [-4.615, 2.662, 17.464], [-1.538, 2.662, 17.464], [-3.076, -0.002, 17.464], [-4.614, -0.891, 18.729], [-1.538, 4.438, 18.729], [-3.076, 1.774, 18.729], [-3.077, 3.551, 19.994], [-4.615, 0.886, 19.994], [-1.538, 0.886, 19.994]]}}], "notes_on_the_results": {"notes": ["the search could add or remove atoms at the chemical potentials given, as if from a reservoir, and the interface energy includes what that gained; had the two crystals been their only source, with pure elements left over, the same cells would give 1.71 J/m², or less if those elements reacted in turn"]}, "run_times": ["structure search with the learned potential PET-MAD, 2 runs (84 to 181 atoms): 385 to 736 s each on 16 vCPUs (AMD EPYC).", "r²SCAN relaxation in our DFT code (84 atoms): 101 s on 16 vCPUs (AMD EPYC).", "r²SCAN single point in our DFT code (84 atoms): 340 s on 16 vCPUs (Intel Xeon)."]}